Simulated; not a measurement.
{"formula": "Mg2TeS4", "space_group": "Fdd2", "property": "band gap under pressure", "method": {"name": "r²SCAN, from cells of slightly less and more volume with the shape and atoms relaxed, at 0 K", "program": "dft", "known_error": "In our tests of r²SCAN on nine mostly stiff crystals without moments, the gap's dE/d ln V was on average 1.0 eV from the measured one and its dE/dP 7 meV per GPa, though a soft crystal's error per GPa can be many times that."}, "notes": ["The slopes leave out spin–orbit coupling, which can change them.", "The remaining notes are on the crystal's structure and ground state.", "The gap in r²SCAN is typically 20 to 30% too narrow, by our tests.", "With spin–orbit coupling a gap in r²SCAN is usually too narrow, so it needn't be nearer the real one than the gap without."], "caution": "Some of these results are doubtful; see the notes after them.", "values": {"gap_slope_with_pressure_meV_per_GPa": 24.9, "gap_slope_with_log_volume_eV": -1.08, "least_direct_gap_slope_with_log_volume_eV": null, "hydrostatic_bulk_modulus_GPa": 43.5}, "structure": {"cell": {"a": 12.278, "b": 13.174, "c": 7.473}, "sites": [["Mg", "16b", 0.026, 0.245, 0], ["Te", "8a", 0, 0, 0.2184], ["S", "16b", 0.1126, 0.3324, 0.2686], ["S", "16b", 0.122, 0.3379, 0.7459]], "relaxed_in": "r²SCAN", "starting_structure": "a calculated one from the Alexandria database"}, "ground_state": {"method": "r²SCAN", "program": "dft", "energy_above_hull_meV_per_atom": 92, "band_gap_eV": 1.4, "band_gap_with_spin_orbit_eV": 1.21, "magnetic_order": "none"}, "notes_on_the_results": {"notes": ["With 2% less and more volume (steps of 0.02 in ln V), and the shape and atoms relaxed, the pressure changes by +1.08 and −0.66 GPa, which is a bulk modulus of 43.5 GPa. Each 1% of volume changes a by 0.52%, b by 0.52% and c by −0.04%.", "The r²SCAN gap changes by +27 meV when squeezed and by −16 meV when stretched, so dE/d ln V is −1.08 eV and dE/dP is 24.9 meV per GPa. The two sides differ, so that slope is rough.", "The least direct gap changes by −2 meV when squeezed and by +22 meV when stretched. Those make no single slope. The squeezed side alone gives a dE/d ln V of 0.10 eV and the stretched side 1.10, and neither counts as a result."]}, "run_times": {"this_property": ["r²SCAN relaxation in a fixed cell, 8 runs (14 atoms, 135 k-points): from 18 s (4 steps) to 31 s (7 steps) on 16 vCPUs (AMD EPYC), summing to 3.4 min.", "r²SCAN single point with band energies, 3 runs (14 atoms, 32 k-points, bands at 23 k-points): 15 to 16 s each on 4 vCPUs (AMD EPYC), summing to 47 s.", "Together these used 57 vCPU-minutes."]}}